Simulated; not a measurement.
{"formula": "ScHfAu6", "space_group": "C2/m", "property": "electric field gradients and quadrupole couplings", "method": {"name": "r²SCAN", "program": "dft", "known_error": "These runs use's own PAW data, which differ from the ground state's."}, "notes": ["The gradients are for atoms at rest. Vzz is the tensor's principal value of largest size. A coupling is the size of eQVzz/h, for the isotope's tabulated quadrupole moment Q (Stone, IAEA, INDC(NDS)-0833, 2021). A site's number counts its element's sites in the structure's order.", "Spin–orbit coupling is left out, which can move the gradients at and beside Hf and Au. In our tests it moved some heavy elements' by next to nothing, and Bi's in Bi₂Se₃ by over half."], "caution": "Some of these results are doubtful; see the notes after them.", "values": {"sites": {"Sc": {"Vzz_1e21_V_per_m2": 1.17, "asymmetry": 0.38, "isotope": "45Sc", "quadrupole_coupling_size_MHz": 6.25, "highest_NQR_line_MHz": 1.32}, "Hf": {"Vzz_1e21_V_per_m2": 7.4, "asymmetry": 0.38, "isotope": "177Hf", "quadrupole_coupling_size_MHz": 603, "highest_NQR_line_MHz": 127}, "Au1": {"Vzz_1e21_V_per_m2": -8.49, "asymmetry": 0.15, "Vzz_axis": "at 44° to its shortest bond (to Hf)", "isotope": "197Au", "quadrupole_coupling_size_MHz": 112, "highest_NQR_line_MHz": 56.3}, "Au2": {"Vzz_1e21_V_per_m2": -7.17, "asymmetry": 0.16, "Vzz_axis": "at 46° to its shortest bond (to Hf)", "isotope": "197Au", "quadrupole_coupling_size_MHz": 94.8, "highest_NQR_line_MHz": 47.6}, "Au3": {"Vzz_1e21_V_per_m2": -0.96, "asymmetry": 0.14, "Vzz_axis": "at 37° to its shortest bond (to Au)", "isotope": "197Au", "quadrupole_coupling_size_MHz": 12.7, "highest_NQR_line_MHz": 6.36}}}, "structure": {"cell": {"a": 8.981, "b": 4.271, "c": 8.537, "beta": 118.35}, "sites": [["Sc", "2a", 0, 0, 0], ["Hf", "2c", 0, 0, 0.5], ["Au", "4i", 0.249, 0, 0.3758], ["Au", "4i", 0.2512, 0, 0.8738], ["Au", "4i", 0.4974, 0, 0.251]], "relaxed_in": "r²SCAN", "starting_structure": "a calculated one from the Alexandria database"}, "ground_state": {"method": "r²SCAN", "program": "dft", "energy_above_hull_meV_per_atom": 58, "magnetic_order": "none"}, "notes_on_the_results": {"notes": ["At Au3, a coarser mesh of k-points changes the gradient by 15%.", "By Löwdin's projections in the DFT code, Au1's d orbitals hold 9.61 electrons, and dxy + dx²−y² − (dxz + dyz)/2 − dz² is +0.03, with z along the axis of Vzz; Au2's d orbitals hold 9.65 electrons, and dxy + dx²−y² − (dxz + dyz)/2 − dz² is +0.02, with z along the axis of Vzz; Au3's d orbitals hold 9.67 electrons, and dxy + dx²−y² − (dxz + dyz)/2 − dz² is −0.03, with z along the axis of Vzz. These counts move charge from anions to cations, so they compare only between sites with like neighbours, and to about 0.03 electron. A positive imbalance makes Vzz more positive, but uneven p orbitals, which aren't counted, often outweigh it.", "The gradient at Au1, Au2 and Au3 is less sure than the known error says. Those of linear gold(I) were 11 to 38% too small, and those of square-planar gold(III) up to 1.9 mm/s off, most of all where the measured one is near zero.", "At Sc and Hf, a coarser mesh of k-points may change the gradient by up to a quarter, or by 0.04 × 10²¹ V/m² where it is small.", "The remaining notes are on the crystal's structure and ground state.", "Another structure of this formula, one from OQMD in space group Pmm2, lies 54 meV per atom below the crystal."]}, "run_times": {"this_property": ["r²SCAN single point with electric field gradients (8 atoms, 3,200 k-points): 2.1 min on 16 vCPUs (Intel Xeon).", "r²SCAN single point with electric field gradients on a coarser k-mesh as a check (8 atoms, 1,344 k-points): 1.7 min on 4 vCPUs (Intel Xeon).", "r²SCAN single point (8 atoms, 576 k-points): 21 s on 16 vCPUs (Intel Xeon).", "Together these used 46 vCPU-minutes."]}}